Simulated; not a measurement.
{"formula": "InN", "space_group": "P6_3mc", "property": "the elastic constants, and the bulk, shear and Young's moduli", "method": {"name": "small strains, starting from the crystal as relaxed in rVV10", "program": "VASP 6.6.1", "run_in": "rVV10", "as_run": ["VASP strained the relaxed crystal, in rVV10."], "in_general": "The cell is strained slightly along each independent direction, its atoms are relaxed, and the elastic constants are read from the stresses, in the ground state's own method and magnetic order. The moduli are Hill's means for a dense polycrystal at 0 K. They say how a perfect crystal gives at first, and nothing of when it yields or breaks. Our DFT code, VASP or ABINIT gives the forces and stresses, and our own scripts fit the constants to them. Outside our DFT code they also relax the atoms, and they correct VASP's stress for its cutoff."}, "notes": ["VASP strained the relaxed crystal, in rVV10."], "structure": {"cell": {"a": 3.597, "c": 5.828}, "sites": [["In", "2b", "1/3", "2/3", 0], ["N", "2b", "1/3", "2/3", 0.3781]], "relaxed_in": "rVV10", "starting_structure": "a measured one from the Crystallography Open Database"}, "values": {"bulk_modulus_in_GPa": 118, "shear_modulus_in_GPa": 52, "Young's_modulus_in_GPa": 135}, "notes_on_the_results": {"notes": ["Elastic constants in GPa (atoms relaxed under strains of about 2%, x along a and y in the plane of a and b): C₁₁ = 194, C₁₂ = 90.4, C₁₃ = 73.4, C₃₃ = 204, C₄₄ = 45.1.", "A polycrystal, by Hill's mean: bulk modulus 118 GPa, shear modulus 51.6 GPa, Young's modulus 135 GPa, Poisson's ratio 0.31."]}, "run_times": {"this_calculation": ["The learned potential PET-OMat, finite-difference Hessian to precondition DFT's relaxation, 4 runs (4 atoms): 10 to 12 s each on 4 vCPUs (Intel Xeon), summing to 44 s.", "VASP, rVV10 relaxation in a fixed cell for the elastic constants, 4 runs (4 atoms, 5,733 k-points, 3 steps): 2.2 to 19 min each on 16 vCPUs (AMD EPYC), summing to 39 min.", "Together these used 10 vCPU-hours."]}}